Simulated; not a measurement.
{"subject": "InAlP₂ with Si on 6.25% of the In sites (6.8×10²⁰ cm⁻³)", "series": ["Dopants on 6.25% of the In sites of InAlP₂ (6.8×10²⁰ cm⁻³)", "Si on In in InAlP₂"], "host": {"name": "InAlP₂", "space_group": "P-4m2", "conventional_vectors_ang": {"a": [0.0, -4.016, 0.0], "b": [4.016, 0.0, 0.0], "c": [0.0, 0.0, 5.694]}, "about": "Its lattice was relaxed beforehand in our DFT code, with r²SCAN. It's an ordered model of an alloy whose real crystals are usually disordered.", "conduction_edge_at": "M", "valence_edge_at": "Γ"}, "cell": {"about": "One neutral dopant in a periodic cell with the undoped lattice, so the dopants form an ordered array, all of them substitutional, with no pairs, clusters or compensating defects. It doesn't show whether so much can be dissolved, or how much of it would be active in a real sample. In particular, one neutral dopant can't form a negative DX centre by taking another's electron.", "formula": "In15Al16P32Si", "nearest_dopants_apart_ang": 11.4, "vectors_ang": [[0.0, 0.0, -11.388], [8.033, 8.033, 5.694], [8.033, -8.033, -5.694]]}, "structure": {"method": "r²SCAN in VASP 6.6.1 (our patched build), on a k-mesh of 3×3×3, through Γ, with our own optimiser. PBEsol first relaxed 6 starts with no symmetry in a cell of 64 atoms: the dopant on its site, with its neighbours moved out or in, with a bond broken in either of two ways, and shaken. r²SCAN then relaxed the lowest few there, each with the symmetry that it nearly had, and the best once more with no symmetry and a bond stretched. A form with less symmetry is taken only if it's lower by about 0.03 eV. In r²SCAN, a dopant whose valence differs from the replaced atom's began with a moment, and unless one is given lost it, or was lower without it. A hybrid's own relaxation, which wasn't run, might trap a carrier that this leaves free.", "site": "In site, beside 4 P", "point_group": "-42m", "keeps_the_site's_symmetry": true, "dopant's_move_ang": 0.0, "bonds_ang": ["P 2.311", "P 2.311", "P 2.311", "P 2.311"], "the_replaced_atom's_bonds_ang": ["P 2.538", "P 2.538", "P 2.538", "P 2.538"], "atoms_near_the_dopant_ang": ["Si 0.000 0.000 0.000", "P 0.000 -1.834 1.405", "P 0.000 1.834 1.405", "P 1.834 0.000 -1.405", "P -1.834 0.000 -1.405", "Al 2.012 1.965 2.795", "Al -2.012 1.965 2.795", "Al -1.965 -2.012 -2.795", "Al 1.965 -2.012 -2.795", "Al 1.965 2.012 -2.795", "Al -1.965 2.012 -2.795", "Al -2.012 -1.965 2.795", "Al 2.012 -1.965 2.795", "In 3.992 0.000 0.013", "In -3.992 0.000 0.013", "In 0.000 3.992 -0.013", "In 0.000 -3.992 -0.013"]}, "lattice_strain": {"method": "r²SCAN in VASP 6.6.1 (our patched build): the doped cell's stress, less the undoped cell's and corrected for the plane waves' cutoff and the forces left on its atoms, over the host's stiffness. This is the strain that would free the cell, to first order, averaged over the dopant's orientations. It includes the free carriers' own effect. The bands below are at the undoped lattice, and the gap's further change is the undoped host's under this strain, in r²SCAN.", "known_error": "Against measured lattices, for 17 dopants in Si, Ge, diamond, GaAs, GaSb and two oxides, the median error in the strain over the dopants' density was 0.25 Å³, or 9%, with every sign right, which passed our check. In those oxides, Nb's in SrTiO₃ was 1% too large, and Sn's in In₂O₃ 37% too small. It has no layered host. ", "mean_linear_strain_percent": -0.37, "by_axis_percent": {"across c": -0.437, "along c": -0.235}, "linear_strain_over_the_dopants'_density_ang3": -5.43, "gap's_further_change_eV": -0.026}, "bands": {"method": "Each method is a self-consistent run in VASP 6.6.1 (our patched build) on the structure above, with a Gaussian smearing of 0.08 eV and no spin–orbit coupling. Our own script unfolds its orbitals by projecting them on the host's Bloch states. A doped cell's band edge is where most of the weight of the host's edge state has gone, so the dopant's own states may lie in the gap beyond it. Where the dopant splits degenerate states, an edge or valley is the mean of those that fold onto one k-point of the cell. Changes are from the same cell with no dopant, and an edge's own shift is against the mean potential at the cores of the host's atoms beyond the dopant's neighbours. A share on an atom is that of the weight within all the atoms' spheres. Carriers count as free where over half of their orbital (or 35%, if that gives a whole number of them) lies on the host's few states nearest the edge, or nearly all on its nearest dozen, and the edge itself holds some. Two filled orbitals that share one such state evenly count as one. The plane waves reach 330 eV, with the PAW files Al_GW, In_d_GW, P_GW and Si_GW. The undoped host's Fermi surface for that many carriers comes from fine k-meshes of its primitive cell, in the same method, at 0 K, and gives the rigid bands' values. The unfolded band's shift and slope at 4 pairs of k-points then give the values with the dopant, and those with the same carriers in a uniform background in its place. Those points lie away from the array's Bragg planes, on HSE06's surface for the nearest of 0.5, 1, 2 or 3 carriers in the cell. An ordered array also slows an orbital just by mixing in the host's states that it folds nearby, as a random alloy wouldn't. So the slope is divided by that which the same mixture of up to 14 of the nearest would have in the rigid bands. The Fermi level and the edges keep the array's repulsion between those states, except among nearly level ones, whose mean is taken. The optical mass is ne²/ε₀ωp², with ωp unscreened, so a measured plasma edge lies lower by about √ε∞. It has no enhancement by phonons. None of these functionals has the carriers' dynamical screening, which narrows a real doped crystal's gap, and only the hybrid has part of their exchange.", "known_error": "The masses missed our check against measured plasma energies: for 10 pairs of host and dopant, HSE06's median error was 32%, and the meta-GGAs' 19 to 34%. In HSE06, Mo in In₂O₃ got no mass, and counts as a miss. P in Ge was within 1%, Sn in In₂O₃ about 10% too light, C in GaAs 45% too heavy, and Nb in SrTiO₃ 65% too light. Two labs' masses for Al in ZnO themselves differ by a factor of 1.8. The rise of the absorption edge, or of the Fermi level over the valence edge, missed our check: for 10 donors in oxides and GaN, HSE06's was always above the measured one, by a median of 0.24 eV, or 82%, and the meta-GGAs' by 0.23 to 0.29 eV. It had the right order in 39 of the 41 pairs of one lab's samples that differ by over 0.05 eV. The gap's narrowing by carriers missed our check: for Si in β-Ga₂O₃ and Zn in GaAs, HSE06 gave only about 12% of that inferred from measurements, and the meta-GGAs about 5%. In our tests on F in ZnO and Al in Si, a cutoff of 620 eV with finer grids moved the meta-GGAs' change of gap, Fermi level and mass by at most 1%. For Al in 54 atoms of Si, a finer k-mesh moved HSE06's by 3%, 1% and under 1%. The array's shape matters. For 147 dopants in two shapes of cell, scaled to one concentration, r²SCAN's change of gap differed by a median of 0.012 eV (28% of it), and for one in ten by over 0.04 eV, or more than its own size. Between two shapes of cell, for 120 donors and acceptors in r²SCAN, the dopant's effect on the Fermi level differed by a median of 0.006 eV (2% of its depth), and for one in ten by over 0.04 eV (9%). Its effect on the mass differed by under 4% of the mass for nine in ten. ", "HSE06, a screened hybrid": {"k_mesh": "2×2×2, shifted off Γ", "spin": "It was run without spin.", "outcome": "Each dopant gives 1 free electron to the host's conduction band, or 6.8×10²⁰ cm⁻³.", "undoped_gap_eV": 2.267, "gap_change_eV": -0.046, "conduction_edge": {"shift_eV": -0.096, "weight_kept_percent": 94, "on_the_dopant_percent": 4.2}, "valence_edge": {"shift_eV": -0.05, "weight_kept_percent": 95, "on_the_dopant_percent": 0.3}, "next_valleys": [{"band": "conduction", "at": "0.21 of the way from Γ to Z", "from_the_edge_when_undoped_eV": 0.135, "change_eV": -0.042}, {"band": "conduction", "at": "R", "from_the_edge_when_undoped_eV": 0.323, "change_eV": -0.109}], "free_electrons": {"with_the_dopant": {"fermi_level_above_the_conduction_edge_eV": 0.256, "fermi_level_above_the_valence_edge_eV": 2.477, "optical_mass_in_electron_masses": 0.437, "unscreened_plasma_energy_eV": 1.47}, "undoped_in_a_uniform_background": {"gap_change_eV": -0.042, "fermi_level_above_the_conduction_edge_eV": 0.309, "optical_mass_in_electron_masses": 0.412, "unscreened_plasma_energy_eV": 1.51}, "undoped_with_rigid_bands": {"fermi_level_above_the_conduction_edge_eV": 0.297, "optical_mass_in_electron_masses": 0.426, "optical_mass_by_axis": {"across c": 0.48, "along c": 0.348}, "unscreened_plasma_energy_eV": 1.48, "states_at_the_fermi_level_per_eV_cm3": 4.6e+21}}, "band_at_the_fermi_surface": {"slope_over_the_undoped_band's": 0.98, "at_each_pair_of_k_points": [0.96, 0.97, 0.98, 0.98], "with_only_the_seven_nearest_put_down_to_the_array": 0.96, "with_the_array's_own_slowing": 0.91, "weight_kept_percent": 83, "on_the_dopant_percent": 7.2, "mostly_in_its_shell": "s", "on_the_replaced_atom_when_undoped_percent": 2.6}}, "r²SCAN, a meta-GGA": {"k_mesh": "5×5×5, through Γ", "spin": "It was run without spin.", "outcome": "Each dopant gives 1 free electron to the host's conduction band, or 6.8×10²⁰ cm⁻³.", "undoped_gap_eV": 1.919, "gap_change_eV": -0.029, "conduction_edge": {"shift_eV": -0.079, "weight_kept_percent": 94, "on_the_dopant_percent": 4.5}, "valence_edge": {"shift_eV": -0.05, "weight_kept_percent": 95, "on_the_dopant_percent": 0.3}, "next_valleys": [{"band": "conduction", "at": "0.21 of the way from Γ to Z", "from_the_edge_when_undoped_eV": 0.133, "change_eV": -0.05}, {"band": "conduction", "at": "R", "from_the_edge_when_undoped_eV": 0.264, "change_eV": -0.114}], "free_electrons": {"with_the_dopant": {"fermi_level_above_the_conduction_edge_eV": 0.222, "fermi_level_above_the_valence_edge_eV": 2.113, "optical_mass_in_electron_masses": 0.443, "unscreened_plasma_energy_eV": 1.46}, "undoped_in_a_uniform_background": {"gap_change_eV": -0.01, "fermi_level_above_the_conduction_edge_eV": 0.267, "optical_mass_in_electron_masses": 0.423, "unscreened_plasma_energy_eV": 1.49}, "undoped_with_rigid_bands": {"fermi_level_above_the_conduction_edge_eV": 0.264, "optical_mass_in_electron_masses": 0.425, "optical_mass_by_axis": {"across c": 0.497, "along c": 0.33}, "unscreened_plasma_energy_eV": 1.49, "states_at_the_fermi_level_per_eV_cm3": 4.8e+21}, "rigid_bands'_change_with_spin_orbit_coupling": {"fermi_level's_depth_eV": 0.024, "optical_mass_percent": 1}}, "band_at_the_fermi_surface": {"slope_over_the_undoped_band's": 0.96, "at_each_pair_of_k_points": [0.95, 0.96, 0.96, 0.96], "with_only_the_seven_nearest_put_down_to_the_array": 0.94, "with_the_array's_own_slowing": 0.87, "weight_kept_percent": 81, "on_the_dopant_percent": 7.6, "mostly_in_its_shell": "s", "on_the_replaced_atom_when_undoped_percent": 2.8}}, "TASK, a meta-GGA made for band gaps": {"k_mesh": "5×5×5, through Γ", "spin": "It was run without spin.", "outcome": "Each dopant gives 1 free electron to the host's conduction band, or 6.8×10²⁰ cm⁻³.", "undoped_gap_eV": 2.309, "gap_change_eV": -0.038, "conduction_edge": {"shift_eV": -0.089, "weight_kept_percent": 94, "on_the_dopant_percent": 4.6}, "valence_edge": {"shift_eV": -0.05, "weight_kept_percent": 96, "on_the_dopant_percent": 0.3}, "next_valleys": [{"band": "conduction", "at": "0.21 of the way from Γ to Z", "from_the_edge_when_undoped_eV": 0.373, "change_eV": -0.032}, {"band": "conduction", "at": "R", "from_the_edge_when_undoped_eV": 0.367, "change_eV": -0.102}], "free_electrons": {"with_the_dopant": {"fermi_level_above_the_conduction_edge_eV": 0.373, "fermi_level_above_the_valence_edge_eV": 2.644, "optical_mass_in_electron_masses": 0.497, "unscreened_plasma_energy_eV": 1.37}, "undoped_in_a_uniform_background": {"gap_change_eV": -0.02, "fermi_level_above_the_conduction_edge_eV": 0.422, "optical_mass_in_electron_masses": 0.472, "unscreened_plasma_energy_eV": 1.41}, "undoped_with_rigid_bands": {"fermi_level_above_the_conduction_edge_eV": 0.423, "optical_mass_in_electron_masses": 0.469, "optical_mass_by_axis": {"across c": 0.539, "along c": 0.372}, "unscreened_plasma_energy_eV": 1.41, "states_at_the_fermi_level_per_eV_cm3": 4.7e+21}}, "band_at_the_fermi_surface": {"slope_over_the_undoped_band's": 0.94, "at_each_pair_of_k_points": [0.95, 0.97, 0.92], "with_only_the_seven_nearest_put_down_to_the_array": 0.92, "with_the_array's_own_slowing": 0.86, "weight_kept_percent": 84, "on_the_dopant_percent": 8.0, "mostly_in_its_shell": "s", "on_the_replaced_atom_when_undoped_percent": 2.7}, "notes": ["At some of the sampled k-points the unfolded band isn't well defined, and the values rest on the others.", "This method puts another state lowest at the conduction edge's k-point than the others do, so its edge and its change of gap are that state's."]}, "LAK, a meta-GGA made for gaps and bonding": {"k_mesh": "5×5×5, through Γ", "spin": "It was run without spin.", "outcome": "Each dopant gives 1 free electron to the host's conduction band, or 6.8×10²⁰ cm⁻³.", "undoped_gap_eV": 2.322, "gap_change_eV": -0.037, "conduction_edge": {"shift_eV": -0.085, "weight_kept_percent": 92, "on_the_dopant_percent": 5.2}, "valence_edge": {"shift_eV": -0.048, "weight_kept_percent": 95, "on_the_dopant_percent": 0.2}, "next_valleys": [{"band": "conduction", "at": "0.21 of the way from Γ to Z", "from_the_edge_when_undoped_eV": 0.137, "change_eV": -0.047}, {"band": "conduction", "at": "R", "from_the_edge_when_undoped_eV": 0.323, "change_eV": -0.145}], "free_electrons": {"with_the_dopant": {"fermi_level_above_the_conduction_edge_eV": 0.206, "fermi_level_above_the_valence_edge_eV": 2.491, "optical_mass_in_electron_masses": 0.482, "unscreened_plasma_energy_eV": 1.4}, "undoped_in_a_uniform_background": {"gap_change_eV": 0.001, "fermi_level_above_the_conduction_edge_eV": 0.247, "optical_mass_in_electron_masses": 0.459, "unscreened_plasma_energy_eV": 1.43}, "undoped_with_rigid_bands": {"fermi_level_above_the_conduction_edge_eV": 0.248, "optical_mass_in_electron_masses": 0.458, "optical_mass_by_axis": {"across c": 0.532, "along c": 0.358}, "unscreened_plasma_energy_eV": 1.43, "states_at_the_fermi_level_per_eV_cm3": 5.2e+21}}, "band_at_the_fermi_surface": {"slope_over_the_undoped_band's": 0.95, "at_each_pair_of_k_points": [0.95, 0.96, 0.95, 0.94], "with_only_the_seven_nearest_put_down_to_the_array": 0.92, "with_the_array's_own_slowing": 0.83, "weight_kept_percent": 79, "on_the_dopant_percent": 8.9, "mostly_in_its_shell": "s", "on_the_replaced_atom_when_undoped_percent": 2.6}}, "agreement": "The methods agree on the number of free carriers. At the undoped lattice the gap narrows in HSE06, r²SCAN, TASK and LAK. Against the rigid bands', the optical mass changes by no more than 8% in HSE06, r²SCAN, TASK and LAK."}, "run_times": ["PBEsol relaxation of a doped cell in VASP, 6 runs (64 atoms): 271 to 754 s each on 8 vCPUs (AMD EPYC, Intel Xeon).", "r²SCAN relaxation of a doped cell in VASP, 2 runs (64 atoms): 633 to 1,662 s each on 32 vCPUs (Intel Xeon).", "r²SCAN bands of the doped cell in VASP (64 atoms): 1,440 s on 32 vCPUs (AMD EPYC).", "r²SCAN stress of the doped cell in VASP (64 atoms): 1,354 s on 32 vCPUs (AMD EPYC).", "r²SCAN stress of the undoped cell in VASP (64 atoms): 1,398 s on 32 vCPUs (AMD EPYC).", "r²SCAN bands of the undoped cell in VASP (64 atoms): 928 s on 32 vCPUs (Intel Xeon).", "r²SCAN bands of the undoped cell with carriers in a uniform background in VASP (64 atoms): 968 s on 32 vCPUs (Intel Xeon).", "TASK bands of the doped cell in VASP (64 atoms): 4,182 s on 32 vCPUs (AMD EPYC).", "TASK bands of the undoped cell in VASP (64 atoms): 1,094 s on 32 vCPUs (Intel Xeon).", "TASK bands of the undoped cell with carriers in a uniform background in VASP (64 atoms): 1,120 s on 32 vCPUs (AMD EPYC).", "LAK bands of the doped cell in VASP (64 atoms): 1,355 s on 32 vCPUs (AMD EPYC).", "LAK bands of the undoped cell in VASP (64 atoms): 1,363 s on 32 vCPUs (AMD EPYC).", "LAK bands of the undoped cell with carriers in a uniform background in VASP (64 atoms): 1,337 s on 32 vCPUs (AMD EPYC).", "HSE06 bands of the doped cell in VASP (64 atoms): 6,365 s on 32 vCPUs (AMD EPYC).", "HSE06 bands of the undoped cell in VASP (64 atoms): 7,616 s on 32 vCPUs (Intel Xeon).", "HSE06 bands of the undoped cell with carriers in a uniform background in VASP (64 atoms): 6,485 s on 32 vCPUs (AMD EPYC)."]}